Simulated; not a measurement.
{"formula": "Ti4Mo2Al3", "space_group": "C2/m", "property": "plasma frequency and Fermi velocity", "method": {"name": "r²SCAN", "program": "The DFT code and BoltzTraP2 26.3.1", "known_error": "In our tests on 28 metals, its plasma frequencies missed the measured ones by 13% in the median and were mostly too high, most of all in the magnets Fe and FeSn, at 1.7 and 2.6 times the measured."}, "notes": ["BoltzTraP2 interpolated the bands from 2974 irreducible k-points. The sums over the Fermi surface are at 300 K, without spin–orbit coupling. The plasma frequency is Drude's, unscreened. All electrons are taken to have one mean free path λ, which isn't calculated. Correlations that make electrons heavier are left out."], "structure": {"cell": {"a": 9.738, "b": 3.35, "c": 9.139, "beta": 105.4}, "sites": [["Ti", "4i", 0.018, 0, 0.3274], ["Ti", "4i", 0.321, 0, 0.1224], ["Mo", "4i", 0.3292, 0, 0.7716], ["Al", "2a", 0, 0, 0], ["Al", "4i", 0.3337, 0, 0.4404]], "relaxed_in": "r²SCAN", "starting_structure": "a calculated one from the Alexandria database"}, "values": {"plasma_frequency_eV": 3.06, "rms_fermi_velocity_1e5_m_per_s": 2.6, "resistivity_times_mean_free_path_1e-16_ohm_m2": 15.1, "lowest_plasma_frequency_eV": 2.44, "highest_plasma_frequency_eV": 3.5, "resistivity_times_mean_free_path_along_best_axis_1e-16_ohm_m2": 11.2, "resistivity_times_mean_free_path_along_worst_axis_1e-16_ohm_m2": 21.7}, "ground_state": {"method": "r²SCAN", "program": "dft", "energy_above_hull_meV_per_atom": 117, "magnetic_order": "none"}, "notes_on_the_results": {"notes": ["The plasma frequency is 3.50 eV along b, 3.16 at 13° from a and 2.44 at 13° from the normal to the ab plane, with a root mean square of 3.06. On their own k-mesh, these sums have 0.85 states per eV and atom at the Fermi level.", "The resistivity times λ is 11.2 × 10⁻¹⁶ Ω m² along b, 15.8 at 17° from a and 21.7 at 17° from the normal to the ab plane, with a harmonic mean of 15.1."]}, "run_times": {"this_property": ["r²SCAN single point with band energies, 8 runs (9 atoms, 400 k-points): from 16 s (bands at 320 k-points) to 41 s (bands at 1,487 k-points) on 16 vCPUs, summing to 3.4 min.", "BoltzTraP2, band interpolation and Boltzmann transport, 4 runs (9 atoms, 7 bands): from 4 s (148 irreducible k-points) to 39 s (2,974 irreducible k-points) on 4 vCPUs (AMD EPYC), summing to 56 s.", "Together these used 57 vCPU-minutes."]}}